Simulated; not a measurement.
{"formula": "TiTaRhIr", "space_group": "I-4m2", "property": "orbital make-up of the electronic states", "method": {"name": "r²SCAN, with Löwdin's projections of the states", "program": "our DFT code", "known_error": "In our tests on 61 crystals, our DFT code and VASP agreed within 0.05 eV on a centre and 1 point on a share nine times in ten, but another choice of orbitals often changes a share by 10 to 60% of itself, and typically moves a centre by 0.1 eV, or by 0.3 for an early metal's d and 0.7 for a metal's p."}, "notes": ["Our DFT code projects the states on free atoms' orbitals, made orthogonal by Löwdin's method, and our own script averages over energy, so counts and shares are approximate.", "A shell's centre is the mean energy of the middle 80% of its filled states, over all its element's atoms, and its marks are the means around their 10% and 90% points. Its count includes its share of the bonds, so a formally empty shell has one too.", "Energies are from the Fermi level, and states are counted down to −12 eV, or −17 for Ti 3d and Ta 5d. A shell may have gaps between its marks, so its centre is a mean and needn't be a level. Weight in a distant band can pull a mark far out, and the centre too.", "Densities of states are of both spins, and are converged to about 5%, except beside narrow peaks and in dips. Those at the Fermi level are averaged over about 0.1 eV, so beside a steep edge they take in its tail.", "The rest of the states lies in shells that aren't named, such as most elements' outer s, or in no orbital, as between the atoms. Most metals' empty p shells aren't projected on, so their neighbours' counts and shares take in part of that weight.", "These states are calculated without spin–orbit coupling, which would split Ir 5d and Ta 5d."], "caution": "The crystal's structure or ground state is in some doubt; see the notes after the results.", "values": {"filled_shells": {"Ti 3d": {"electrons_per_atom": 2.8, "centre_eV": -2.33, "lower_mark_eV": -5.1, "upper_mark_eV": -0.2}, "Ta 5d": {"electrons_per_atom": 3.9, "centre_eV": -3.08, "lower_mark_eV": -5.4, "upper_mark_eV": -0.4}, "Rh 4d": {"electrons_per_atom": 8.3, "centre_eV": -3.24, "lower_mark_eV": -5.1, "upper_mark_eV": -1.4}, "Ir 5d": {"electrons_per_atom": 7.9, "centre_eV": -3.6, "lower_mark_eV": -5.2, "upper_mark_eV": -1.6}}, "states_at_the_fermi_level_per_eV_per_atom": 0.8, "mean_states_per_eV_per_atom_in_ranges_from_the_fermi_level": {"−1.5 to 0 eV": 0.72, "−0.3 to 0 eV": 0.92, "0 to 0.3 eV": 0.78, "0 to 1.5 eV": 0.86}, "shares_at_the_fermi_level_percent": {"Ti 3d": 37, "Ta 5d": 26, "Rh 4d": 16, "Ir 5d": 9, "the rest": 12}, "states_at_the_fermi_level_per_eV_per_atom_of_its_element": {"Ti 3d": 1.2, "Ta 5d": 0.85, "Rh 4d": 0.51, "Ir 5d": 0.29}}, "structure": {"cell": {"a": 4.1, "c": 7.295}, "sites": [["Ti", "2a", 0, 0, 0], ["Ta", "2b", 0, 0, 0.5], ["Rh", "2c", 0, 0.5, 0.25], ["Ir", "2d", 0, 0.5, 0.75]], "relaxed_in": "r²SCAN", "starting_structure": "a calculated one from the Alexandria database"}, "ground_state": {"method": "r²SCAN", "program": "our DFT code", "energy_above_hull_meV_per_atom": 69, "magnetic_order": "antiferromagnetic", "kind_of_order_is_decided_in_this_method": false}, "notes_on_the_results": {"notes": ["Within 1.5 eV of the Fermi level the density of states, per eV and atom and averaged over about 0.1 eV, is highest (1.24) at the upper end of that range. Within 1.5 eV of the Fermi level it is lowest (0.52) at −0.85 eV.", "The remaining notes are on the crystal's structure and ground state.", "The magnetic order is undecided, since the lowest states are too close to rank with confidence. DFT often gives a metal weak moments that the real one lacks, so this one's may not be real."]}, "run_times": {"this_property": ["Our DFT code, r²SCAN single point with density of states, 3 runs (8 atoms, 2,304-point k-mesh for the density of states, spin-polarised): from 29 s (405 k-points) to 53 s (1,352 k-points) on 16 vCPUs (AMD EPYC), summing to 1.9 min."]}}